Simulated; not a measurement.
{"formula": "Ba2RhAuZn6", "space_group": "Fm-3m", "property": "Mössbauer parameters", "of": {"nucleus": "197Au"}, "method": {"name": "r²SCAN", "program": "dft", "known_error": "In our tests on ten salts, and no alloy, its splittings missed the measured ones by 0.4 mm/s on average, and by as much where they were small."}, "notes": ["The parameters are for atoms at rest. They are calculated with harder PAW data than usual. Velocities are for the γ ray of 77.3 keV.", "The line was fitted to shifts from −1.47 to +2.45 mm/s, so one outside that range may be further off.", "The values leave out spin–orbit coupling."], "structure": {"cell": {"a": 9.814}, "sites": [["Ba", "8c", 0.25, 0.25, 0.25], ["Rh", "4a", 0, 0, 0], ["Au", "4b", 0.5, 0.5, 0.5], ["Zn", "24e", 0.2446, 0, 0]], "relaxed_in": "r²SCAN", "starting_structure": "a calculated one from the Alexandria database"}, "values": {"sites": {"Au": {"isomer_shift_mm_per_s": null, "quadrupole_splitting_mm_per_s": 0}}}, "ground_state": {"method": "r²SCAN", "program": "dft", "energy_above_hull_meV_per_atom": 80, "magnetic_order": "none"}, "notes_on_the_results": {"notes": ["At Au the isomer shift comes out as +4.02 mm/s.", "By Löwdin's projections, Au's d orbitals hold 9.71 electrons. These counts move charge from anions to cations, so they compare only between sites with like neighbours, and to about 0.03 electron.", "The isomer shift is against a source in Pt, from the density at the nucleus by a straight line that is fitted to the measured shifts of 12 sites. It misses those by nearly a fifth of their range, so the shift isn't given as a value."]}, "run_times": {"this_property": ["r²SCAN single point with electric field gradients (10 atoms, 12×12×12 k-mesh, 800 eV cutoff): 41 s on 16 vCPUs (Intel Xeon).", "r²SCAN single point with electric field gradients (10 atoms, 9×9×9 k-mesh, 800 eV cutoff): 68 s on 4 vCPUs (Intel Xeon).", "r²SCAN single point (10 atoms, 7×7×7 k-mesh): 18 s on 4 vCPUs (Intel Xeon).", "Together these used 17 vCPU-minutes."]}}